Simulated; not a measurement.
{"material": "amorphous SiO₂/largely crystalline HfO₂ with an oxide layer of 75% U and 25% Be", "family": "dipole layers between amorphous silica and largely crystalline hafnia", "design": {"dopant": "Be", "codopant": "U", "share": 75}, "added_cations_1e14_per_cm2": {"Be": 1.81, "U": 5.44}, "method": "Learned potentials made this structure. NEP89 quenched the two films, and PET-MAD relaxed them, and then, with every mass set to 25 u, melted the middle of the stack at 5000 K, held it at 3200 K for 4.5 ps, cooled it to 1400 K in 9 ps and then to 100 K, and relaxed it. r²SCAN at 500 eV (PAW, Γ point, dipole correction) then relaxed it for up to 12 steps, towards 0.12 eV/Å. Atoms tagged 0 stayed where the potentials put them, and those tagged 2 moved as one body. The undoped stacks' and crystalline oxides' values were calculated beforehand in the DFT code, with the same PAW files. A threshold shift is the vacuum step of a blank, which is the same stack with a layer of HfO₂, less this stack's.", "check_against_measurements": "This method missed its check: for six elements, differences between mean shifts were 0.32 V off, where 0.25 was allowed and predicting no change gives 0.44. That supports a large change's direction, and not its size. The other quantities are unchecked. No measured shift was compared for Be. No measured shift was compared for U.", "limits": "There is no silicon channel, gate metal or fixed charge, and the layer was put at the interface by hand. The potentials have no explicit long-range electrostatics. PET-MAD's energies favour large dipoles more than r²SCAN's do, so it probably exaggerates differences between layers. The slab's free faces can set its gap. The melt's height is fixed by an assumed volume for each oxide, which the added thickness mostly repeats.", "note": "This is one small glass. Its step scatters from glass to glass by 0.6 to 1.2 V, depending on the layer, so only the mean of many is a prediction. A state's shares are as the DFT code divides it among the atoms, and another division would give other shares.", "zero_of_the_shifts": "The blank only adds HfO₂ to HfO₂, which should shift nothing, yet its vacuum step lies 0.26 ± 0.05 V from that of the stack with no layer, for an unknown cause. So the zero of these shifts is unsure by about that much, and those from the blank were mostly more negative than the measured ones. This layer's mean shift is negative from the blank and positive from the stack with no layer, so the calculation doesn't show which way it moves a threshold.", "threshold_shift_of_all_cells_V": {"mean": -0.044, "standard_error": 0.062, "cells": 123, "mean_from_the_stack_with_no_layer": 0.228}, "r2SCAN": {"vacuum_step_hafnia_less_silica_eV": -1.408, "slab_gap_eV": 1.546, "highest_filled_state_shares": {"O": 0.68, "Si": 0.0, "Hf": 0.02, "U": 0.3, "Be": 0.0}, "lowest_empty_state_shares": {"O": 0.11, "Si": 0.0, "Hf": 0.0, "U": 0.89, "Be": 0.0}, "threshold_shift_V": -0.007, "largest_force_left_eV_per_angstrom": 1.107, "dopants": {"Be": {"effective_coordination_number": 2.84, "oxygen_bond_angstrom": 1.565, "share_of_its_oxygens_on_Si": 0.4, "share_of_its_oxygens_on_Hf": 0.6}, "U": {"effective_coordination_number": 4.57, "oxygen_bond_angstrom": 2.031, "share_of_its_oxygens_on_Si": 0.09, "share_of_its_oxygens_on_Hf": 0.52}}, "Si_O_Si_bridges": 46, "oxygens_on_one_Si": 4, "O_O_bonds": 0}, "structure_from_the_learned_potentials": {"cell_angstrom": [10.5, 10.5, 30.0], "elements": "O O O O O Si Si O Si Si Si O Si Si O O O Si O Si Si O O Si Si Si O O O O O Si O O O O O O O O Si O O O Si O O O O O O O O Si O O O Si Si O Si Si Si O Si O Si O O O O O Hf O O O Hf O Hf O O O O O O O Hf O O O Hf Hf O O O O Hf O O O O O O Hf Hf O Hf O Hf O O Hf O O Hf Hf O O Hf O Hf O Hf O Hf O Hf O O Hf O Hf O O Hf O O O O O O O Hf Hf O O O O U O U O Be O O O O O O U U O U O O O O U Be O O O", "tags": "1010110000001111001011010011000100110011101000010101110010110100101101102112222212121122122122212121111111122221112221122112111222121212212112111111111111111111111111111111", "positions_angstrom": [[10.098, 7.334, 10.937], [6.463, 9.793, 5.408], [6.412, 7.81, 12.215], [7.145, 3.904, 5.789], [5.293, 5.47, 12.436], [9.419, 0.749, 9.208], [5.062, 9.721, 6.247], [4.737, 3.018, 6.332], [2.286, 0.317, 6.326], [1.471, 7.931, 7.595], [6.609, 5.971, 8.682], [3.157, 4.156, 8.062], [2.194, 5.288, 12.062], [9.811, 5.821, 11.519], [1.276, 8.036, 9.149], [3.105, 4.154, 12.77], [5.326, 6.929, 8.307], [5.747, 4.28, 6.524], [4.211, 7.477, 10.945], [3.699, 2.698, 7.522], [0.462, 8.613, 10.392], [4.898, 3.263, 11.067], [3.79, 0.089, 5.69], [4.744, 3.947, 12.558], [8.681, 3.822, 6.357], [6.807, 9.943, 8.676], [10.119, 9.958, 9.965], [3.712, 9.212, 12.837], [4.597, 8.189, 6.137], [6.177, 4.528, 8.075], [0.676, 4.201, 8.701], [3.975, 2.17, 10.31], [8.748, 3.639, 7.977], [8.982, 10.395, 5.469], [2.529, 6.745, 12.684], [6.576, 6.071, 10.28], [1.889, 9.407, 7.038], [8.011, 6.479, 7.961], [9.781, 2.188, 9.9], [7.776, 0.678, 9.187], [2.157, 4.143, 9.344], [4.516, 2.015, 8.741], [8.913, 9.618, 14.78], [9.978, 0.842, 7.686], [9.97, 1.032, 6.07], [5.452, 10.163, 7.786], [8.366, 7.775, 5.646], [2.442, 2.73, 10.117], [2.732, 6.909, 7.343], [1.701, 8.89, 11.396], [0.962, 0.732, 5.462], [9.76, 7.353, 18.884], [3.863, 0.889, 11.315], [3.023, 8.086, 11.92], [9.45, 2.54, 5.71], [2.49, 1.681, 7.2], [6.525, 9.161, 10.049], [7.912, 9.303, 5.987], [6.873, 9.263, 11.643], [8.388, 9.32, 12.15], [9.066, 6.73, 6.701], [5.572, 6.677, 11.42], [4.341, 6.862, 6.998], [4.889, 5.607, 6.093], [4.424, 0.137, 12.664], [9.337, 5.275, 6.019], [9.725, 3.694, 9.268], [6.016, 10.445, 12.345], [0.046, 7.358, 7.031], [2.44, 5.309, 10.428], [9.249, 4.794, 10.381], [7.828, 9.237, 7.621], [9.415, 9.492, 23.051], [2.121, 9.863, 15.52], [2.093, 2.738, 20.205], [0.028, 0.742, 22.772], [6.747, 7.741, 24.142], [5.596, 2.491, 24.582], [4.156, 2.49, 23.062], [2.787, 9.483, 24.524], [4.58, 5.932, 20.978], [0.343, 5.992, 24.588], [4.868, 2.244, 16.665], [5.596, 5.995, 24.582], [4.631, 2.498, 20.981], [7.118, 2.738, 20.552], [6.748, 4.242, 24.148], [2.786, 5.986, 24.536], [4.602, 9.559, 20.904], [0.029, 4.24, 22.775], [9.413, 2.492, 23.054], [0.561, 7.649, 20.569], [2.75, 0.74, 22.577], [5.276, 4.24, 22.766], [2.787, 2.482, 24.541], [2.988, 4.256, 18.263], [9.414, 5.992, 23.05], [10.111, 5.915, 21.087], [0.344, 2.489, 24.592], [1.895, 2.192, 16.047], [0.25, 9.372, 17.584], [7.072, 6.872, 17.368], [6.859, 0.984, 15.137], [3.34, 0.9, 16.12], [6.113, 4.446, 20.824], [5.368, 0.845, 19.038], [9.087, 9.813, 18.914], [5.277, 7.738, 22.756], [4.159, 5.988, 23.061], [2.753, 7.728, 22.576], [8.035, 2.495, 24.52], [6.0, 7.68, 20.643], [5.016, 7.819, 18.874], [7.12, 6.076, 20.492], [1.496, 7.737, 24.161], [1.494, 4.237, 24.167], [8.004, 4.242, 22.563], [5.388, 3.962, 18.884], [0.816, 4.138, 20.692], [8.003, 0.746, 22.562], [6.744, 0.742, 24.145], [8.131, 0.838, 19.677], [0.024, 2.394, 16.54], [8.035, 9.492, 24.512], [3.692, 2.441, 19.185], [4.807, 9.934, 16.932], [3.743, 9.49, 19.009], [2.751, 4.229, 22.583], [0.345, 9.489, 24.589], [4.16, 9.488, 23.054], [7.088, 7.57, 14.748], [1.496, 0.738, 24.163], [0.483, 8.014, 14.076], [0.032, 7.742, 22.767], [6.394, 0.706, 20.74], [5.596, 9.492, 24.575], [8.036, 5.995, 24.514], [9.812, 2.768, 20.975], [8.006, 7.739, 22.56], [9.543, 1.569, 15.173], [7.016, 4.557, 15.565], [5.274, 0.742, 22.76], [8.756, 2.738, 19.254], [6.422, 0.692, 17.165], [9.901, 9.285, 20.753], [2.934, 0.753, 18.225], [4.668, 5.768, 16.855], [9.513, 7.284, 16.012], [9.678, 5.752, 17.648], [10.455, 4.036, 18.822], [3.01, 6.18, 18.222], [9.829, 4.328, 16.32], [5.714, 1.767, 14.356], [9.916, 1.342, 18.139], [7.641, 9.659, 17.482], [3.003, 7.971, 17.437], [0.592, 5.078, 12.202], [1.14, 6.296, 17.076], [4.337, 0.877, 14.128], [0.758, 8.509, 15.955], [8.738, 7.93, 13.825], [2.177, 8.57, 19.784], [6.205, 4.147, 17.097], [4.547, 8.007, 15.183], [8.787, 6.137, 12.751], [1.747, 5.919, 19.851], [7.14, 9.277, 20.319], [5.74, 7.751, 16.469], [8.392, 0.646, 14.927], [7.415, 2.419, 17.553], [8.016, 4.646, 18.424], [5.502, 3.101, 13.66]]}, "structure_after_r2SCAN": {"cell_angstrom": [10.5, 10.5, 30.0], "elements": "O O O O O Si Si O Si Si Si O Si Si O O O Si O Si Si O O Si Si Si O O O O O Si O O O O O O O O Si O O O Si O O O O O O O O Si O O O Si Si O Si Si Si O Si O Si O O O O O Hf O O O Hf O Hf O O O O O O O Hf O O O Hf Hf O O O O Hf O O O O O O Hf Hf O Hf O Hf O O Hf O O Hf Hf O O Hf O Hf O Hf O Hf O Hf O O Hf O Hf O O Hf O O O O O O O Hf Hf O O O O U O U O Be O O O O O O U U O U O O O O U Be O O O", "tags": "1010110000001111001011010011000100110011101000010101110010110100101101102112222212121122122122212121111111122221112221122112111222121212212112111111111111111111111111111111", "positions_angstrom": [[10.056, 7.392, 10.978], [6.463, 9.793, 5.408], [6.42, 7.845, 12.191], [7.145, 3.904, 5.789], [5.246, 5.528, 12.407], [9.405, 0.776, 9.204], [5.062, 9.721, 6.247], [4.737, 3.018, 6.332], [2.286, 0.317, 6.326], [1.471, 7.931, 7.595], [6.609, 5.971, 8.682], [3.157, 4.156, 8.062], [2.158, 5.327, 12.045], [9.772, 5.859, 11.536], [1.248, 8.021, 9.15], [3.076, 4.202, 12.765], [5.326, 6.929, 8.307], [5.747, 4.28, 6.524], [4.196, 7.536, 10.942], [3.699, 2.698, 7.522], [0.436, 8.64, 10.372], [4.852, 3.309, 11.028], [3.79, 0.089, 5.69], [4.708, 3.999, 12.509], [8.681, 3.822, 6.357], [6.807, 9.943, 8.676], [10.093, 9.976, 9.953], [3.638, 9.266, 12.824], [4.597, 8.189, 6.137], [6.177, 4.528, 8.075], [0.676, 4.201, 8.701], [3.947, 2.193, 10.286], [8.748, 3.639, 7.977], [8.982, 10.395, 5.469], [2.485, 6.789, 12.662], [6.577, 6.099, 10.279], [1.889, 9.407, 7.038], [8.011, 6.479, 7.961], [9.766, 2.21, 9.903], [7.765, 0.687, 9.179], [2.153, 4.159, 9.337], [4.516, 2.015, 8.741], [9.066, 9.842, 14.749], [9.978, 0.842, 7.686], [9.97, 1.032, 6.07], [5.452, 10.163, 7.786], [8.366, 7.775, 5.646], [2.418, 2.748, 10.106], [2.732, 6.909, 7.343], [1.673, 8.932, 11.369], [0.962, 0.732, 5.462], [9.348, 7.903, 18.846], [3.814, 0.903, 11.261], [2.985, 8.127, 11.902], [9.45, 2.54, 5.71], [2.49, 1.681, 7.2], [6.489, 9.181, 10.045], [7.912, 9.303, 5.987], [6.804, 9.327, 11.631], [8.325, 9.458, 12.134], [9.066, 6.73, 6.701], [5.557, 6.722, 11.392], [4.341, 6.862, 6.998], [4.889, 5.607, 6.093], [4.34, 0.187, 12.627], [9.337, 5.275, 6.019], [9.72, 3.715, 9.27], [5.936, 10.483, 12.344], [0.046, 7.358, 7.031], [2.422, 5.336, 10.416], [9.248, 4.842, 10.368], [7.828, 9.237, 7.621], [9.148, 9.894, 22.824], [1.77, 10.31, 15.409], [1.846, 3.215, 19.931], [-0.239, 1.144, 22.544], [6.479, 8.144, 23.915], [5.328, 2.894, 24.354], [3.888, 2.892, 22.834], [2.52, 9.886, 24.297], [4.371, 6.341, 20.74], [0.076, 6.394, 24.36], [4.653, 2.579, 16.58], [5.328, 6.397, 24.354], [4.38, 2.953, 20.754], [6.915, 2.982, 20.325], [6.48, 4.645, 23.92], [2.519, 6.389, 24.308], [4.415, 9.946, 20.698], [-0.239, 4.642, 22.548], [9.145, 2.894, 22.827], [0.316, 8.06, 20.415], [2.483, 1.142, 22.349], [5.008, 4.642, 22.538], [2.52, 2.885, 24.313], [2.743, 4.748, 17.99], [9.147, 6.394, 22.823], [9.856, 6.339, 20.872], [0.076, 2.892, 24.364], [1.742, 2.675, 15.781], [-0.227, 9.868, 17.462], [6.907, 6.958, 17.181], [6.751, 1.059, 15.099], [3.112, 1.326, 15.939], [5.93, 4.752, 20.609], [4.998, 1.216, 18.899], [8.565, 9.793, 18.867], [5.01, 8.14, 22.529], [3.891, 6.39, 22.834], [2.486, 8.13, 22.348], [7.767, 2.898, 24.292], [5.708, 7.995, 20.464], [4.784, 8.238, 18.682], [6.872, 6.451, 20.321], [1.228, 8.14, 23.933], [1.226, 4.639, 23.94], [7.736, 4.644, 22.335], [5.137, 4.37, 18.707], [0.566, 4.562, 20.523], [7.736, 1.148, 22.335], [6.477, 1.145, 23.918], [7.623, 1.144, 18.888], [-0.218, 2.885, 16.073], [7.767, 9.895, 24.285], [3.445, 2.894, 18.931], [4.584, 10.312, 16.798], [3.504, 9.959, 18.789], [2.484, 4.632, 22.356], [0.077, 9.892, 24.361], [3.893, 9.89, 22.826], [7.054, 8.09, 14.641], [1.228, 1.14, 23.936], [0.389, 8.146, 14.109], [-0.236, 8.145, 22.539], [6.144, 1.075, 20.518], [5.328, 9.894, 24.347], [7.768, 6.398, 24.287], [9.56, 3.138, 20.717], [7.738, 8.142, 22.332], [9.314, 1.902, 14.795], [6.57, 5.026, 15.276], [5.006, 1.144, 22.532], [8.568, 3.091, 18.943], [6.27, 1.106, 17.158], [9.65, 9.75, 20.625], [2.651, 1.173, 17.994], [4.397, 6.299, 16.763], [9.243, 7.581, 15.952], [9.308, 6.158, 17.562], [10.196, 4.643, 18.692], [2.774, 6.673, 18.125], [9.501, 4.801, 16.129], [5.663, 1.811, 14.242], [9.777, 2.096, 17.751], [7.179, 9.703, 17.268], [2.696, 8.454, 17.219], [0.56, 5.114, 12.206], [0.807, 6.793, 17.147], [4.231, 1.005, 14.04], [0.48, 8.937, 15.948], [8.733, 8.086, 13.744], [1.946, 8.953, 19.556], [5.918, 4.617, 16.885], [4.486, 8.291, 15.041], [8.756, 6.208, 12.768], [1.592, 6.353, 19.812], [6.966, 9.632, 20.098], [5.654, 8.233, 16.398], [8.29, 0.806, 14.798], [7.157, 2.936, 17.132], [7.752, 4.924, 18.363], [5.493, 3.156, 13.59]]}, "run_times": ["melt and quench of 2 cells with the learned potential PET-MAD, 64 runs (172 atoms): 2,895 to 4,950 s each on 4 vCPUs (AMD EPYC, Intel Xeon).", "r²SCAN relaxation, 128 runs (172 atoms): 465 to 4,455 s each on 16 vCPUs (AMD EPYC, Intel Xeon).", "HSE06 single point, 4 runs (172 atoms): 569 to 924 s each on 16 vCPUs (AMD EPYC)."]}